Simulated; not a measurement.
{"formula": "ScIrBi", "space_group": "F-43m", "property": "orbital make-up of the electronic states", "method": {"name": "r²SCAN, with Löwdin's projections of the states", "program": "our DFT code", "known_error": "In our tests on 61 crystals, our DFT code and VASP agreed within 0.05 eV on a centre and 1 point on a share nine times in ten, but another choice of orbitals often changes a share by 10 to 60% of itself, and typically moves a centre by 0.1 eV, or by 0.3 for an early metal's d and 0.7 for a metal's p."}, "notes": ["Our DFT code projects the states on free atoms' orbitals, made orthogonal by Löwdin's method, and our own script averages over energy, so counts and shares are approximate.", "A shell's centre is the mean energy of the middle 80% of its filled states, over all its element's atoms, and its marks are the means around their 10% and 90% points. Its count includes its share of the bonds, so a formally empty shell has one too.", "Energies are from the Fermi level, and states are counted down to −12 eV, or −17 for Sc 3d, Bi 6s and Bi 6p. A shell may have gaps between its marks, so its centre is a mean and needn't be a level. Weight in a distant band can pull a mark far out, and the centre too.", "Densities of states are of both spins, and are converged to about 5%, except beside narrow peaks and in dips. Those at the Fermi level are averaged over about 0.1 eV, so beside a steep edge they take in its tail.", "The rest of the states lies in shells that aren't named, such as most elements' outer s, or in no orbital, as between the atoms. Most metals' empty p shells aren't projected on, so their neighbours' counts and shares take in part of that weight.", "The d shell of Sc is wide enough to take in part of the neighbours' states, so its weight in the filled states and at the Fermi level can be too high.", "These states are calculated without spin–orbit coupling, which would split Bi 6p and Ir 5d."], "values": {"filled_shells": {"Sc 3d": {"electrons_per_atom": 1.7, "centre_eV": -1.88, "lower_mark_eV": -5.3, "upper_mark_eV": -0.2}, "Ir 5d": {"electrons_per_atom": 8.3, "centre_eV": -2.3, "lower_mark_eV": -3.9, "upper_mark_eV": -1.0}, "Bi 6s": {"electrons_per_atom": 1.7, "centre_eV": -11.35, "lower_mark_eV": -11.8, "upper_mark_eV": -7.5}, "Bi 6p": {"electrons_per_atom": 3.5, "centre_eV": -3.28, "lower_mark_eV": -5.2, "upper_mark_eV": -0.4}}, "states_at_the_fermi_level_per_eV_per_atom": 0.8, "mean_states_per_eV_per_atom_in_ranges_from_the_fermi_level": {"−1.5 to 0 eV": 0.73, "−0.3 to 0 eV": 0.9, "0 to 0.3 eV": 0.71, "0 to 1.5 eV": 0.23}, "shares_at_the_fermi_level_percent": {"Sc 3d": 37, "Ir 5d": 27, "Bi 6p": 27, "Bi 6s": 1, "the rest": 9}, "states_at_the_fermi_level_per_eV_per_atom_of_its_element": {"Sc 3d": 0.88, "Ir 5d": 0.64, "Bi 6s": 0.024, "Bi 6p": 0.64}}, "structure": {"cell": {"a": 6.441}, "sites": [["Sc", "4a", 0, 0, 0], ["Ir", "4c", 0.25, 0.25, 0.25], ["Bi", "4b", 0.5, 0.5, 0.5]], "relaxed_in": "r²SCAN", "starting_structure": "a calculated one from the Open Quantum Materials Database"}, "ground_state": {"method": "r²SCAN", "program": "our DFT code", "energy_above_hull_meV_per_atom": 54, "magnetic_order": "none"}, "notes_on_the_results": {"notes": ["Within 1.5 eV of the Fermi level the density of states, per eV and atom and averaged over about 0.1 eV, is highest (1.07) at −0.35 eV. It stays above half of that from −1.33 to +0.28 eV. Unaveraged, it is under 0.002, as in a gap or a very light band, from about +0.88 to +1.08 eV."]}, "run_times": {"this_property": ["Our DFT code, r²SCAN single point with density of states (3 atoms, 10×10×10 k-mesh, 18×18×18 k-mesh for the density of states): 19 s on 4 vCPUs (AMD EPYC)."]}}